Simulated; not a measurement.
{"formula": "Gd3In5", "space_group": "Cmcm", "property": "relaxed structure and formation energy", "method": {"name": "r²SCAN", "program": "dft", "known_error": "On alloys and other crystals with few anions or none in our tests, it missed measured formation enthalpies by 0.05 eV per atom and volumes by 1.5% on average. Its competing phases and elements may have used any of our builds. Put on one zero, their energies agreed within 0.13 meV per atom in nine of ten, but about one magnetic run in fifty ended in another state."}, "notes": ["A learned potential took the relaxation's first steps, and DFT finished it. No distortion of lower symmetry was looked for, except any that an order of spins or orbitals brings, so the crystal may be unstable against one.", "The hull is built from a list of measured and predicted phases of these elements, in the same method. Most of those were relaxed by a learned potential and then loosely by DFT, which in a few left the potential's cell as it was.", "The states at the Fermi level are averaged over about 0.1 eV.", "A label such as Gd1 counts that element's sites, in the structure's order.", "The formation energy is relative to ferromagnetic hcp Gd and tetragonal In.", "Our list of phases has no other structure of this formula, so none was compared.", "r²SCAN can choose the wrong magnetic order in a metal."], "structure": {"cell": {"a": 9.986, "b": 8.128, "c": 10.386}, "sites": [["Gd", "4c", 0, 0.1258, 0.25], ["Gd", "8e", 0.2952, 0, 0], ["In", "4c", 0, 0.5089, 0.25], ["In", "8f", 0, 0.192, 0.5479], ["In", "8g", 0.2135, 0.7894, 0.25]], "relaxed_in": "r²SCAN", "before_relaxation": {"source": "a calculated one from the Open Quantum Materials Database", "space_group": "Cmcm", "cell": {"a": 9.962, "b": 8.091, "c": 10.409}, "sites": [["Gd", "4c", 0, 0.1219, 0.25], ["Gd", "8e", 0.2959, 0, 0], ["In", "4c", 0, 0.507, 0.25], ["In", "8f", 0, 0.1923, 0.5451], ["In", "8g", 0.2168, 0.7904, 0.25]]}}, "values": {"formation_energy_eV_per_atom": -0.593, "energy_above_hull_meV_per_atom": 0, "cohesive_energy_eV_per_atom": 3.6, "band_gap_eV": 0.0, "states_at_fermi_level_per_eV_per_atom": 0.53, "unenhanced_sommerfeld_coefficient_mJ_per_K2_per_mol_of_atoms": 1.26, "density_g_per_cm3": 8.24, "volume_Å3_per_atom": 26.34, "magnetic_order": "antiferromagnetic", "kind_of_order_is_decided_in_this_method": true, "net_moment_μB_per_formula_unit": 0.0, "dimensions_of_bonding": 3, "is_polar": false, "nearest_neighbours_Å": {"In–In": 3.0, "Gd–In": 3.11}, "neighbours": {"Gd1": "9 In at 3.11 to 3.47 Å", "Gd2": "10 In at 3.21 to 3.50 Å", "In1": "5 Gd (1 at 3.11 and 4 at 3.31 Å) and 6 In (2 at 3.12, 2 at 3.21 and 2 at 3.37 Å)", "In2": "4 In (2 at 3.00, 1 at 3.21 and 1 at 3.28 Å) and 6 Gd at 3.14 to 3.37 Å", "In3": "4 In (2 at 3.00, 1 at 3.12 and 1 at 3.37 Å) and 6 Gd at 3.15 to 3.50 Å"}, "lowest_mixture_of_other_formulas": [{"formula": "GdIn2", "space_group": "Imma", "share_of_atoms": 0.75, "formation_energy_eV_per_atom": -0.56, "structure_is_by_analogy": true}, {"formula": "GdIn", "space_group": "P4/mmm", "share_of_atoms": 0.25, "formation_energy_eV_per_atom": -0.611, "structure_is_from": "the Materials Project"}], "energy_above_that_mixture_meV_per_atom": -20}, "notes_on_the_results": {"notes": ["The relaxed crystal is itself among the listed phases, one built by analogy with a form of Tb₃In₅."]}, "run_times": {"relaxation_and_ground_state": ["r²SCAN single point (16 atoms, 32 k-points, spin-polarised): 34 s on 4 vCPUs (AMD EPYC).", "r²SCAN single point, 24 runs (spin-polarised): from 14 s (16 atoms, 108 k-points, light settings) to 51 s (32 atoms, 108 k-points) on 16 vCPUs, summing to 10 min.", "r²SCAN relaxation (16 atoms, 96 k-points, spin-polarised, 5 steps): 40 s on 16 vCPUs (AMD EPYC).", "r²SCAN single point with band energies (32 atoms, 108 k-points, bands at 84 k-points, spin-polarised): 2.8 min on 16 vCPUs (AMD EPYC).", "Together these used 3.7 vCPU-hours."]}}